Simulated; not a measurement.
{"formula": "Sc2AuGa2", "space_group": "P4/mbm", "property": "electric field gradients and quadrupole couplings", "method": {"name": "r²SCAN", "program": "dft", "known_error": "These runs use's own PAW data, which differ from the ground state's."}, "notes": ["The gradients are for atoms at rest. Vzz is the tensor's principal value of largest size. A coupling is the size of eQVzz/h, for the isotope's tabulated quadrupole moment Q (Stone, IAEA, INDC(NDS)-0833, 2021).", "Spin–orbit coupling is left out, which can move the gradients at and beside Au. In our tests it moved some heavy elements' by next to nothing, and Bi's in Bi₂Se₃ by over half."], "caution": "Some of these results are doubtful; see the notes after them.", "structure": {"cell": {"a": 6.65, "c": 4.182}, "sites": [["Sc", "4g", 0.169, 0.669, 0], ["Au", "2b", 0, 0, 0.5], ["Ga", "4h", 0.3672, 0.8672, 0.5]], "relaxed_in": "r²SCAN", "starting_structure": "a calculated one from the Open Quantum Materials Database"}, "values": {"sites": {"Sc": {"Vzz_1e21_V_per_m2": -2.94, "asymmetry": 0.05, "isotope": "45Sc", "quadrupole_coupling_size_MHz": 15.6, "highest_NQR_line_MHz": 3.35}, "Au": {"Vzz_1e21_V_per_m2": 6.34, "asymmetry": 0.0, "Vzz_axis": "along c", "isotope": "197Au", "quadrupole_coupling_size_MHz": 83.9, "highest_NQR_line_MHz": 41.9}, "Ga": {"Vzz_1e21_V_per_m2": -6.6, "asymmetry": 0.13, "isotope": "69Ga", "quadrupole_coupling_size_MHz": 27.3, "highest_NQR_line_MHz": 13.7}}}, "ground_state": {"method": "r²SCAN", "program": "dft", "energy_above_hull_meV_per_atom": 2, "magnetic_order": "none"}, "notes_on_the_results": {"notes": ["By Löwdin's projections in the DFT code, Au's d orbitals hold 9.52 electrons, and dxy + dx²−y² − (dxz + dyz)/2 − dz² is −0.13, with z along the axis of Vzz. These counts move charge from anions to cations, so they compare only between sites with like neighbours, and to about 0.03 electron. A positive imbalance makes Vzz more positive, but uneven p orbitals, which aren't counted, often outweigh it.", "The gradient at Au is less sure than the known error says. Those of linear gold(I) were 11 to 38% too small, and those of square-planar gold(III) up to 1.9 mm/s off, most of all where the measured one is near zero.", "At Sc and Ga, a coarser mesh of k-points may change the gradient by up to a quarter, or by 0.04 × 10²¹ V/m² where it is small."]}, "run_times": {"this_property": ["r²SCAN single point with electric field gradients (10 atoms, 2,106 k-points): 94 s on 4 vCPUs (Intel Xeon).", "r²SCAN single point with electric field gradients on a coarser k-mesh as a check (10 atoms, 980 k-points): 53 s on 4 vCPUs (Intel Xeon).", "r²SCAN single point (10 atoms, 504 k-points): 25 s on 4 vCPUs (AMD EPYC).", "Together these used 11 vCPU-minutes."]}}